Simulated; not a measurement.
{"material": "amorphous Ta₀.₇Si₀.₃O₁.₄₃N₀.₆₁ on InAlAs₂", "family": "amorphous insulators on silicon, germanium and other cubic channels", "design": {"channel": "InAlAs2", "host": "Ta", "guest": "Si", "share": 0.3, "nitrogen": 0.3}, "what": "one cell of amorphous Ta₀.₇Si₀.₃O₁.₄₃N₀.₆₁", "formula": "Ta24N20O50Si10", "method": "Quenched from the melt with the learned potential PET-MAD, which also gave the vibrations, and relaxed with its cell in r²SCAN (our DFT code). The gap with vibrations is from one snapshot, so its difference from the gap at rest is noisy. A gap is at Γ. It passes over one filled level for every 20 anions, and up to as many empty ones that are spread over fewer than ten atoms. The optical permittivity is from r²SCAN in VASP.", "check_against_measurements": {"summary": "This method failed its check, against internal photoemission from one group on 12 channels and photoemission from seven groups on silicon. Between channels, a change in the insulator's conduction edge over the channel's valence edge was 0.68 eV off (root mean square), where 0.5 was allowed and predicting no change gives 0.70. A change of insulator was 0.69 eV off for electrons, against 0.64, and 0.87 for holes, against 0.92. Without silica, both were about twice as far off as predicting no change. Against internal photoemission, the conduction edges of insulators other than silica lay 0.5 eV too low on silicon, on average, and 0.5 eV too high on germanium. Barriers for holes were 0.7 eV too high on average, and Al₂O₃'s and HfO₂'s on silicon 0.9 to 2.3 eV too high. Nine of the alloy channels weren't compared, SiGe among them. The channel's gap, which the barrier for electrons subtracts, is unchecked, as are the density, the permittivity and the bonds.", "properties": {}}, "caveats": ["By our own rule, a cell is partly crystallised if its cations' strongest Bragg peak is over half a perfect crystal's. Glassy ones have 0.15 to 0.4 of it, and some lie between.", "The hybrid's gaps of these glasses can miss those of real films by about 2 eV either way. Silica's is 9.9 eV against a measured 8.9 (Afanas'ev and Stesmans, 2000)."], "quench_ps": 14.1, "partly_crystallised": false, "density_g_cm3": 6.291, "optical_permittivity_zz": 4.042, "gap_ev": {"r2scan": 2.926, "hse06": 3.761, "dielectric_dependent_pbe0": 4.495, "dielectric_dependent_pbe0_with_vibrations": 4.448}, "cations": {"Si": {"anions_around": 4.0, "median_bond_angstrom": 1.639}, "Ta": {"anions_around": 5.333, "median_bond_angstrom": 1.97}}, "largest_force_left_ev_angstrom": 0.05, "structure_from_learned_potential": {"lattice_angstrom": [[11.492, 0.0, 0.0], [0.0, 11.492, 0.0], [0.0, 0.0, 11.492]], "sites_fractional": [["O", 0.4363, 0.8688, 0.6303], ["Si", 0.023, 0.5303, 0.1413], ["Ta", 0.7157, 0.5968, 0.6955], ["Ta", 0.512, 0.5724, 0.9402], ["O", 0.1583, 0.1916, 0.1804], ["O", 0.8842, 0.0863, 0.8099], ["O", 0.7621, 0.2582, 0.7176], ["Ta", 0.7668, 0.9891, 0.5061], ["Si", 0.7582, 0.1254, 0.7632], ["Ta", 0.4017, 0.8099, 0.9642], ["O", 0.9329, 0.9896, 0.02], ["N", 0.0114, 0.7584, 0.8161], ["Ta", 0.4542, 0.2301, 0.473], ["Ta", 0.1647, 0.7317, 0.7653], ["O", 0.5834, 0.8947, 0.2564], ["O", 0.4833, 0.9475, 0.9416], ["O", 0.1616, 0.5673, 0.7601], ["O", 0.3626, 0.8501, 0.3828], ["Ta", 0.4719, 0.4363, 0.1704], ["O", 0.8415, 0.5541, 0.8094], ["Ta", 0.7095, 0.7975, 0.3186], ["Si", 0.9751, 0.0764, 0.9158], ["O", 0.6035, 0.5398, 0.8118], ["O", 0.7994, 0.2893, 0.4031], ["N", 0.3545, 0.3175, 0.1899], ["O", 0.2997, 0.2378, 0.4028], ["O", 0.3764, 0.2016, 0.6229], ["O", 0.1723, 0.8966, 0.2612], ["O", 0.3103, 0.541, 0.5914], ["Ta", 0.3182, 0.1681, 0.0983], ["N", 0.2331, 0.4715, 0.3583], ["O", 0.8581, 0.6601, 0.6144], ["Ta", 0.8279, 0.9983, 0.1484], ["N", 0.0747, 0.3973, 0.1656], ["O", 0.3311, 0.8101, 0.1116], ["N", 0.9408, 0.1138, 0.2431], ["N", 0.6881, 0.4852, 0.5869], ["Ta", 0.3537, 0.2352, 0.7987], ["O", 0.4978, 0.2618, 0.8336], ["O", 0.3752, 0.664, 0.8806], ["N", 0.4615, 0.0593, 0.4806], ["O", 0.2937, 0.3857, 0.7607], ["Ta", 0.7478, 0.3358, 0.5723], ["O", 0.5377, 0.204, 0.3143], ["O", 0.2524, 0.851, 0.8628], ["N", 0.7738, 0.6282, 0.3646], ["Si", 0.0318, 0.4005, 0.5024], ["O", 0.0906, 0.0271, 0.8548], ["O", 0.609, 0.2561, 0.5341], ["Si", 0.5309, 0.7856, 0.5638], ["O", 0.9209, 0.0575, 0.5191], ["N", 0.3592, 0.0329, 0.2218], ["Ta", 0.6931, 0.2237, 0.2709], ["N", 0.8345, 0.8661, 0.2424], ["O", 0.6237, 0.7307, 0.658], ["N", 0.2206, 0.9805, 0.5223], ["O", 0.4021, 0.4793, 0.0247], ["N", 0.0206, 0.5426, 0.4455], ["N", 0.6993, 0.9191, 0.0429], ["Ta", 0.3505, 0.0162, 0.6123], ["N", 0.6806, 0.6996, 0.175], ["N", 0.7017, 0.1237, 0.1352], ["O", 0.6341, 0.4017, 0.2523], ["O", 0.2316, 0.6788, 0.4053], ["O", 0.4519, 0.4086, 0.455], ["Ta", 0.6033, 0.0555, 0.0062], ["Ta", 0.2086, 0.3174, 0.2943], ["Ta", 0.9877, 0.2555, 0.1386], ["Ta", 0.9277, 0.1714, 0.3964], ["N", 0.0517, 0.2882, 0.4012], ["O", 0.0321, 0.7856, 0.4315], ["Si", 0.1371, 0.5823, 0.3572], ["Ta", 0.9093, 0.677, 0.4649], ["O", 0.6704, 0.1119, 0.8713], ["Si", 0.2241, 0.4707, 0.677], ["O", 0.6078, 0.8673, 0.4728], ["Si", 0.2248, 0.9977, 0.885], ["O", 0.0835, 0.622, 0.2312], ["N", 0.3106, 0.0591, 0.7805], ["O", 0.8376, 0.3078, 0.173], ["Si", 0.2662, 0.9332, 0.159], ["O", 0.4379, 0.5557, 0.2687], ["O", 0.7987, 0.7232, 0.9754], ["Ta", 0.4593, 0.9681, 0.338], ["N", 0.7377, 0.0808, 0.3764], ["O", 0.717, 0.041, 0.6566], ["O", 0.1333, 0.3973, 0.6], ["O", 0.2784, 0.23, 0.9517], ["O", 0.9889, 0.2027, 0.9815], ["O", 0.8161, 0.8349, 0.4661], ["Ta", 0.1893, 0.8495, 0.4241], ["O", 0.1767, 0.7759, 0.6181], ["O", 0.9135, 0.3702, 0.5723], ["O", 0.4783, 0.6758, 0.4906], ["Ta", 0.3771, 0.5493, 0.4401], ["Ta", 0.9267, 0.6528, 0.9045], ["Si", 0.6837, 0.7742, 0.0456], ["N", 0.5536, 0.7304, 0.9873], ["N", 0.2447, 0.009, 0.0318], ["O", 0.4787, 0.1537, 0.0556], ["O", 0.8789, 0.5392, 0.1549], ["O", 0.0338, 0.5801, 0.0073], ["O", 0.6099, 0.5091, 0.0696], ["Ta", 0.7323, 0.5478, 0.2193]]}, "structure_after_r2scan": {"lattice_angstrom": [[11.339, -0.111, -0.03], [-0.111, 11.633, -0.062], [-0.03, -0.062, 11.416]], "sites_fractional": [["O", 0.4417, 0.8698, 0.6339], ["Si", 0.0254, 0.5316, 0.1377], ["Ta", 0.7157, 0.5976, 0.6982], ["Ta", 0.4979, 0.573, 0.9334], ["O", 0.1528, 0.1928, 0.1832], ["O", 0.8833, 0.0851, 0.8073], ["O", 0.7637, 0.2591, 0.7227], ["Ta", 0.7664, 0.9867, 0.5066], ["Si", 0.7567, 0.1268, 0.7631], ["Ta", 0.3929, 0.811, 0.9668], ["O", 0.938, 0.9904, 0.0154], ["N", 0.0239, 0.7507, 0.8183], ["Ta", 0.4532, 0.2306, 0.4749], ["Ta", 0.1806, 0.7213, 0.7696], ["O", 0.5879, 0.8936, 0.2551], ["O", 0.4776, 0.9457, 0.9468], ["O", 0.1561, 0.5592, 0.7563], ["O", 0.3676, 0.8496, 0.3838], ["Ta", 0.4667, 0.4404, 0.165], ["O", 0.8424, 0.553, 0.807], ["Ta", 0.7139, 0.7968, 0.311], ["Si", 0.977, 0.0799, 0.9127], ["O", 0.5922, 0.5417, 0.8054], ["O", 0.7957, 0.2891, 0.4047], ["N", 0.3535, 0.317, 0.1902], ["O", 0.2947, 0.2356, 0.4063], ["O", 0.377, 0.1996, 0.6268], ["O", 0.1709, 0.8976, 0.27], ["O", 0.317, 0.5379, 0.5963], ["Ta", 0.3175, 0.1661, 0.1011], ["N", 0.2324, 0.4711, 0.3597], ["O", 0.8578, 0.6678, 0.6162], ["Ta", 0.8296, 0.994, 0.141], ["N", 0.0737, 0.3992, 0.1618], ["O", 0.3255, 0.8118, 0.1163], ["N", 0.9322, 0.1178, 0.2422], ["N", 0.6918, 0.4851, 0.5875], ["Ta", 0.3564, 0.2374, 0.8018], ["O", 0.5003, 0.2723, 0.8425], ["O", 0.3547, 0.6697, 0.8724], ["N", 0.4636, 0.0613, 0.4828], ["O", 0.2934, 0.3837, 0.7642], ["Ta", 0.7487, 0.3362, 0.5774], ["O", 0.5388, 0.2079, 0.3183], ["O", 0.2517, 0.8579, 0.8652], ["N", 0.7746, 0.6264, 0.3577], ["Si", 0.0323, 0.4011, 0.5002], ["O", 0.0946, 0.0363, 0.8512], ["O", 0.6058, 0.2593, 0.5423], ["Si", 0.5354, 0.7866, 0.567], ["O", 0.9237, 0.0541, 0.5163], ["N", 0.3617, 0.0323, 0.2257], ["Ta", 0.6948, 0.2256, 0.2681], ["N", 0.8413, 0.865, 0.2334], ["O", 0.6289, 0.7337, 0.661], ["N", 0.2204, 0.9752, 0.5333], ["O", 0.385, 0.4886, 0.026], ["N", 0.0194, 0.5417, 0.448], ["N", 0.6959, 0.9175, 0.0381], ["Ta", 0.3561, 0.0147, 0.6183], ["N", 0.6816, 0.6986, 0.1665], ["N", 0.6999, 0.1168, 0.139], ["O", 0.6317, 0.3998, 0.237], ["O", 0.2365, 0.6756, 0.4089], ["O", 0.4522, 0.4075, 0.4545], ["Ta", 0.6012, 0.0545, 0.0066], ["Ta", 0.2083, 0.3169, 0.2975], ["Ta", 0.986, 0.2584, 0.138], ["Ta", 0.9237, 0.1706, 0.3977], ["N", 0.0473, 0.2909, 0.3959], ["O", 0.0363, 0.7805, 0.436], ["Si", 0.1376, 0.5811, 0.3596], ["Ta", 0.9088, 0.6765, 0.4664], ["O", 0.6677, 0.1124, 0.8715], ["Si", 0.2255, 0.4664, 0.6775], ["O", 0.6097, 0.8692, 0.4742], ["Si", 0.2269, 0.001, 0.8875], ["O", 0.0839, 0.621, 0.2333], ["N", 0.3198, 0.0601, 0.7865], ["O", 0.8337, 0.3091, 0.1708], ["Si", 0.263, 0.9339, 0.1649], ["O", 0.4433, 0.5564, 0.2705], ["O", 0.7966, 0.7277, 0.9639], ["Ta", 0.4649, 0.9679, 0.3407], ["N", 0.7347, 0.0821, 0.3831], ["O", 0.7136, 0.0435, 0.655], ["O", 0.1392, 0.3914, 0.5937], ["O", 0.2758, 0.2245, 0.9537], ["O", 0.9858, 0.2054, 0.9795], ["O", 0.8191, 0.8328, 0.4566], ["Ta", 0.1951, 0.8453, 0.4317], ["O", 0.1935, 0.7677, 0.6223], ["O", 0.9164, 0.3666, 0.5747], ["O", 0.4819, 0.6768, 0.4927], ["Ta", 0.3805, 0.5478, 0.4425], ["Ta", 0.9302, 0.6523, 0.905], ["Si", 0.6805, 0.7729, 0.0364], ["N", 0.545, 0.7285, 0.98], ["N", 0.2391, 0.009, 0.0377], ["O", 0.4772, 0.1534, 0.0547], ["O", 0.8783, 0.5406, 0.1442], ["O", 0.0424, 0.5833, 0.0062], ["O", 0.5999, 0.5117, 0.0571], ["Ta", 0.7309, 0.5488, 0.2123]]}, "run_times": ["r²SCAN and HSE06 on the channel's crystal in our DFT code (8 atoms): 322 s on 16 vCPUs (Intel Xeon).", "melt, quench and vibrations of the glass with PET-MAD, 6 runs (104 atoms): 2,142 to 2,829 s each on 4 vCPUs (AMD EPYC).", "r²SCAN relaxation of the glass in our DFT code, 6 runs (104 atoms): 184 to 1,040 s each on 16 vCPUs (AMD EPYC, Intel Xeon).", "levels of the glass in our DFT code, once with HSE06 and twice with dielectric-dependent PBE0, 6 runs (104 atoms): 223 to 390 s each on 16 vCPUs (AMD EPYC, Intel Xeon).", "melt and quench of the insulator on the channel with PET-MAD, 10 runs (242 atoms): 664 to 1,554 s each on 16 vCPUs (AMD EPYC, Intel Xeon).", "r²SCAN relaxation of the stack in our DFT code, 10 runs (242 atoms): 220 to 844 s each on 16 vCPUs (AMD EPYC, Intel Xeon)."]}